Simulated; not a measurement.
{"film": "NiSi", "face": "NiSi(010)", "precursor": "Ni(Me-amd)2", "co_reactants": ["SiH4", "H2"], "abbreviations": {"HMe-amd": "N,N'-dimethylacetamidine, C4H10N2", "Me-amd": "N,N'-dimethylacetamidinate, C4H9N2"}, "about": "A calculated cycle of thermal atomic layer deposition (ALD), in growth on one face of the film itself, so it says nothing of nucleation on another material. Its values are calculated, and use a measurement only where they say so. The precursor and the process may never have been tried, and volatility wasn't calculated. * marks an adsorbed species, (g) a gas and (s) a solid. Formulas show which atoms are joined, and no multiple bonds.", "caveat": "In rev-vdW-DF2's tests of this slab with Cl, CO and an adatom, a finer k-mesh than the energies' moved an energy of adsorption by up to 0.01 eV (0.9%), a wider cell (where the site was the same) by 0.05 eV (3.9%), and more held layers by 0.03 eV (2.3%), where the percentages are of those energies' mean size. Large adsorbates in the wide cell also shift the top atoms sideways, by up to 0.5 Å, which those tests don't cover. ", "series": ["Thermal ALD on NiSi(010) with SiH4 and then H2, in which the metal's precursor changes", "Thermal ALD on NiSi(010) from Ni(Me-amd)2, in which the co-reactant changes", "Thermal ALD from Ni(Me-amd)2 and SiH4 and then H2, in which the film or its face changes"], "conditions": "Ni(Me-amd)2 at 10 Pa for 2 s, then SiH4 at 100 Pa for 10 s, then H2 at 100 Pa for 10 s, each followed by 5 s in vacuum.", "method": {"slab": "The slab was cut from the crystal at rev-vdW-DF2's lattice (a = 5.156, b = 3.364, c = 5.600 Å), and is 6.7 Å thick, with its lowest 40% of atoms held and Ni and Si outermost. In rev-vdW-DF2 its surface energy is 16% above that of the lowest face that was tried, (111), at chemical potentials midway between those of the film's equilibria with its two neighbouring solids.", "dft": "Plane-wave PAW DFT in our DFT code. Each adsorbed fragment and each step was calculated alone on a slab about 11 to 14 Å wide. Learned potentials proposed poses and paths, and rev-vdW-DF2 gave the structures and the adsorbates' harmonic vibrations. r²SCAN+rVV10, optB88-vdW and RPBE are single points on those. optB88-vdW is close kin to rev-vdW-DF2, so their agreement shows little. RPBE has no dispersion, and can leave a molecule unbound on those structures, which acts as a false barrier to its landing, so its kinetics means little for bulky precursors.", "network": "The steps were listed by rule: the loss of each ligand, the scissions of small fragments, chosen transfers of H and of ligands, and the ways to volatile products. A step outside that list may be faster. A metal complex or silane that any of our cycles doses is taken only in the pose in which it lands, even where a step makes it on the face. Some have a form that is lower by 0.2 to about 2 eV, so such a step can be far too slow. A larger ligand breaks down only by the one or two routes that a rough search with the learned potential PET-MAD found easiest, and takes H in one order. That choice matters: for one Ru precursor, adding other cycles' carbon fragments cut the growth 7 to 600 times, and the precursor's own deposition thousands of times.", "rates": "Harmonic transition-state theory, on the adsorbates' own modes less a saddle's lowest, with those under 50 cm⁻¹ raised to that, and ideal gases with their full entropy. There's no tunnelling, and equivalent paths count once. Diffusion and a molecule's landing in its adsorbed state are assumed to have no barrier. An atom joins or leaves a solid, with no barrier, as a bare adatom. On a flat face a lone one usually lies well above the solid, so the last ligand may leave more easily at a real step or island. A metal atom can also do so with one of the face's O, as at a kink, and in a further run with one halogen. Either can give etching, which may or may not be real. Where DFT's layers of a compound film's own elements, or of Al or Zn, gather into islands, atoms also pass straight between those and the solids, which can speed etching as well as growth, though a step's values are a lone adatom's. Other atoms first have to leave theirs.", "simulation": "Our own mean-field rate equations, with 15 sites a nm² and nothing fitted to measurements, ran from the clean face for up to 100 cycles. Residues can go on building up for thousands, so even a growth that isn't marked as still changing may later fall, or stop. By-products never return, one with a metal, Si or B but no C or H leaves no faster than its vapour pressure in that functional allows (where it isn't also a reactant, and the calculated solids and 100 Pa of O2 can make it up; RPBE's is often many powers of ten above the others', and can give false etching), and the face keeps its structure. In a cycle, residues stay on top and block the face, and a solid that their chemical potentials favour is only noted. The precursor was also run by itself, on the steps that all its cycles on this face share, and once more with its metal's carbides, nitrides, oxides and phosphides free to grow and one atomic layer of the film within reach. Any carbon of its own can also become graphite, with no barrier, in a third such run, and in no other. In those three its own O, and its N except on a nitride, are crowded as its other fragments are. No other solid has a surface of its own, so the model can miss the growth of an oxide that ends a real window. The cycles ended sooner only where they repeated exactly, or were very slow to integrate. Any others are marked as still changing if their deposit varied by over 5% plus 0.005 atoms a nm² in the last 30, unless they swing. A swing's mean can depend on the time steps. The metal and each calculated compound of the film's two elements can grow, with no barrier to nucleation or to mixing, though a bare metal atom reaches a compound only through its pure solid, and one atomic layer of the earlier film can react in each cycle, or in the whole of a reactant's run by itself. Many windows rest on that depth. Si or B that nothing takes up stays adsorbed, so its dose limits itself by assumption. Bare foreign adatoms that are under 1e-20 a site name no solid, unless the face also holds islands of them, or bare carbon chains.", "crowding": "A fragment's binding weakens as in DFT's layers of it, or of one with the same two or more atoms other than H, and steeply beyond the densest, which a small cell can make too sharp for a large ligand. Any other, and NH3, is raised by the layer's spreading pressure times its van der Waals footprint, and if it's volatile by at most its binding. Any attraction in DFT's layers is left out, unless single atoms gather into islands. A gas with a calculated vapour pressure counts as volatile above 1e-4 Pa, a sharp switch that can itself start or stop the growth. Only this cycle's own layers lend their curves, so another cycle on this face may crowd the same fragment differently. A molecule that may lie on top of the layer takes almost no room, so one that evaporates slowly can pile up past a layer. A metal complex's saddle is raised as its reactants are, and any other by the mean of its two sides. There are no hydrogen bonds between unlike species, so NH3 and H2O are hindered too much. In 5678 of our rev-vdW-DF2 calculations of a fragment or a saddle in a layer of another, made after this rule was chosen, the mean rise was 0.52 eV, and 0.80 eV by this rule, whose mean error was 0.50 eV (77% of the rises' mean size). 40% of those layers were of O, CO, Cl or F, and 75% on pure metals. A full layer can jam, since a step's products need their whole size in it, which can give a false lack of growth. Growth can be very sensitive to those sizes: making one residue 7% smaller cut one cycle's a hundredfold, and giving fragments that differ only in H their own sizes, in place of one, moved some onsets by over 200 K, in several functionals alike. The model also assumes that H crowds only H, that bare metal atoms crowd only each other, that a co-reactant's own O, N, halogen, Si, B, Al or Zn species crowd only each other (but for O beside a halide or oxide precursor), and that all the rest crowd each other. In DFT's layers those groups do crowd each other. The assumption stands in for a real layer's defects and for reactions on top of it, so the groups' amounts can add up to more than a real face holds. One further run has a single group. Where a layer was calculated in two cells, and its lone fragment binds more strongly in the wider one than in the narrower, that gain is left out, as is any smaller repulsion."}, "checks_against_measurements": ["This model missed our pass mark against published processes (70% of each outcome right, and temperatures within 50 K, better than guessing their median and 75% in order). So did an earlier version, whose cases guided its changes. It ran at its own doses, on flat faces, and is fitted to no case, but wasn't built blind to any. Growth counted, self-limited or not, at any temperature that the paper tried, unless one foreign solid stayed favoured. The figures are rev-vdW-DF2's. Its new cases are too few for a pass. Of 6 processes that grew the metal, it grew it in 3, but all of those are just old cases with one more dose. In 6 that grew an oxide or a nitride, it grew no metal, but nothing else either. For 7 precursors, its temperatures of decomposition were a mean 219 K from the published ones (42% of the absolute temperature; +162 K with its sign), or 120 K (23%; +40 K) if their carbon can become graphite, against 85 K for guessing their median. Many of the published ones are only upper bounds, and one is disputed. On the old cases, which are no test of the changes, it grew the metal in 19 of the 24 that did (RPBE in 4, and rev-vdW-DF2 in 2 if every adsorbate crowds every other), and wrongly in 3 of the 11 that didn't. It was off by 78 K (16%; +58 K) in 18 lowest reported temperatures of growth, against 47 K for guessing, and by 267 K (50%; +255 K) in 8 of decomposition, or 126 K (24%; +37 K) with graphite, against 86 K. Temperatures outside 50 to 650 °C count as those ends, and without graphite 9 of the 15 precursors didn't decompose below 650 °C. Most of the processes that grew the metal burn the ligands of Ru, Rh or Ir, and none confirms the model's growth from a chloride, or of a silicide or an aluminide.", "The model also missed our pass mark on published processes for Co, Cu, Ni, Pt, W and four nitrides, with no silicide or aluminide among them. They were listed beforehand, but the model was then changed after runs on closely related cycles, and a few weren't calculated. In rev-vdW-DF2 it grew the metal in 13 of 15 that did (7 if every adsorbate crowds every other, and 4 in RPBE), though two of those were only a Cu precursor's own decomposition. The count stayed at 13 until more of nitrogen's steps were added, which made it 14, but that came after these results had been seen, so the gain is no test. It grew the metal in just 2 of 12 more that had been set aside as poorer tests. It grew a conducting nitride in 2 of 10 that did, and only from 450 °C. Of 28 that gave an oxide, another nitride or nothing, it wrongly grew the conductor in 11 (4 with that crowding), and nothing in 14. With O₂ or O₃ as the only co-reactant, all 12 processes of Co, Cu, Ni and W really gave oxides, but it gave the metal in 7. It was off by a mean 122 K (23% of the absolute temperature; +89 K with its sign) in 11 lowest reported temperatures of growth, most of all on the nitrides, against 79 K for guessing their median. In 11 temperatures of decomposition, many only bounds and none on Cu or Ni, it was off by 264 K (51%; +264 K), or 135 K (26%; +84 K) with graphite, against 66 K. Those figures count as 650 °C the 2 that didn't grow below that, and the 7 that didn't decompose (1 with graphite).", "Against the tabulated enthalpies of 26 whole reactions of 12 precursors (halides, carbonyls and RuO₄), for each molecule of precursor, the mean absolute error was 1.57 eV (47% of the mean size) in rev-vdW-DF2, 1.59 (47%) in r²SCAN+rVV10, 1.94 (57%) in optB88-vdW and 1.76 (52%) in RPBE. Every one was too far uphill in every method, so the methods' spread doesn't show this error. VASP repeated three of them in all but RPBE, and was a further 0.05 to 0.36 eV uphill (2% to 13% of the error). In rev-vdW-DF2, 93 differences between them of over 0.3 eV (5.1 on average) were 15% off, and 95% had the right sign. So rev-vdW-DF2 missed our pass mark (0.5 eV and 15%). For 3 that burn two precursors' ligands, the mean absolute error was 5.53 eV (8.9% of the mean size) in rev-vdW-DF2, 4.46 (7.1%) in r²SCAN+rVV10, 5.67 (9.1%) in optB88-vdW and 4.88 (7.8%) in RPBE. So rev-vdW-DF2 missed our pass mark (the same).", "Against 15 barriers of small molecules on Ru, Rh, Ir and NiAl, derived from measurements (three are those of functionals that match molecular beams, one of them RPBE), the mean absolute error was 0.41 eV (46% of the mean size) in rev-vdW-DF2, 0.50 (55%) in r²SCAN+rVV10, 0.35 (39%) in optB88-vdW and 0.16 (18%) in RPBE. On average rev-vdW-DF2 put the 7 from the gas 0.56 eV (77%) too low, the 5 splittings on the surface 0.29 eV (31%) too low and the 3 recombinations 0.28 eV (22%) too high. In rev-vdW-DF2, 29 differences between them of over 0.2 eV (0.87 on average) were 58% off, and 86% had the right sign. So rev-vdW-DF2 missed our pass mark (0.2 eV and 25%, with differences under 50% off and 85% right in sign). RPBE met it. Trends between faces are barely tested. No measured case had a halogen, a precursor or a large ligand, or was on Mo or a silicide.", "Against 9 binding energies of H, O and small molecules on Ru, Rh and Ir, derived from measurements, the mean absolute error was 0.33 eV (29% of the mean size) in rev-vdW-DF2, 0.49 (43%) in r²SCAN+rVV10, 0.33 (29%) in optB88-vdW and 0.29 (25%) in RPBE. In rev-vdW-DF2, all of them were too strong. RPBE's error is mostly that of NH₃ and two alkanes, which it binds too weakly or not at all. In rev-vdW-DF2, 7 differences between them of over 0.2 eV (0.61 on average) were 25% off, and 100% had the right sign. So rev-vdW-DF2 missed our pass mark (0.2 eV and 25%, with differences under 50% off and 85% right in sign). Trends between faces are barely tested. No measured case had a halogen, a precursor or a large ligand, or was on Mo or a compound."], "this_network": {"fragments": 70, "steps": {"with a saddle": 107, "with no saddle on their lowest proposed path": 4, "with an estimated top": 4}, "layers": 16}, "how_steps_are_given": "Each functional's list is the reaction energy and the barrier (electronic, in eV), and log10 of the rate constant per second at 200, 300 and 400 °C. All are for the bare face, and count from reactants that lie apart, so crowding changes them. A rate is the constant times each reactant's coverage, and a landing's is for one site at its dose's pressure. The bonds and the prefactor are rev-vdW-DF2's, and the prefactor goes with the electronic barrier at 300 °C. The lists of fastest steps rank only scissions, chosen transfers and desorption, and not additions or most other reverse steps, which may be faster.", "cycle": {"simulation": "rev-vdW-DF2's at 125 °C", "outcome": "self-limited growth, off the film's composition, with solid Si3N4 favoured", "its last cycle's balance for each Ni atom, to two figures, without traces but with side reactions, which an endless supply of gas can make huge": "Ni(Me-amd)2(g) + 2.1 SiH4(g) → NiSi2(s) + 0.087 [CH3][N]1[SiH]2[N]([CH3])[C]12[CH3](g) + 0.23 HMe-amd(g) + 1.7 CH3NC(CH3)NCH2(g) + 4.8 H2(g)", "doubt": "On a real face they may stay, or react in another way.", "route": "One closed route along that cycle's net flows, for one unit of NiSi2. Others run beside it, so its net reaction needn't be the balance. On balance this route takes up no H2.", "net": {"reaction": "Ni(Me-amd)2(g) + 2 SiH4(g) → NiSi2(s) + 2 CH3NC(CH3)NCH2(g) + 5 H2(g)", "electronic energy, and free energy at 200, 300 and 400 °C with each gas at 1 bar, in eV": {"rev-vdW-DF2": [0.4, -2.35, -2.83, -3.33], "r²SCAN+rVV10": [0.71, -2.04, -2.53, -3.02], "optB88-vdW": [-2.03, -2.51, -3.01], "RPBE": [0.52, -2.24, -2.72, -3.21]}, "by_other_methods": {"about": "Enthalpy at 298 K, partly from measurement. The gases and the solid's free atoms are in each method, in Gaussians, with rev-vdW-DF2's vibrations. The atoms condense by their elements' measured enthalpies of sublimation (CRC Handbook, 2000), and a compound forms from its elements in rev-vdW-DF2. It has no spin–orbit coupling, whose lowering of a heavy atom would put deposition further downhill. No rate or simulation uses it. Against the tabulated enthalpies of 12 reductions of gaseous halides and oxides by H₂, the mean absolute error was 0.46 eV (20% of the mean size) in ωB97M-V, 0.55 (23%) in ωB97M(2) and 0.35 (15%) in CCSD(T). So ωB97M-V missed our pass mark (0.5 eV and 15%). On the 26 reactions by which the slabs' methods were checked, the mean absolute error was 0.72 eV (21% of the mean size) in ωB97M-V, 0.85 (25%) in ωB97M(2) and 0.32 (9.4%) in CCSD(T). On the 3 that burn ligands, the mean absolute error was 1.68 eV (2.7% of the mean size) in ωB97M-V, 1.68 (2.7%) in ωB97M(2) and 0.32 (2.1%) in CCSD(T) (on the 1 that gave a value). No scored case had Rh or Ir. The double hybrid ωB97M(2) can break down on Ni and Co complexes: it gives 4.0 eV for Ni(CO)4 → Ni + 4 CO, over twice CCSD(T)'s 1.9. No scored case had Co.", "enthalpy_at_25_°C_eV": {"CCSD(T)": 0.22, "ωB97M-V": 0.01, "ωB97M(2)": 0.88}}}, "doses": [{"dose": "Ni(Me-amd)2", "sum": "Ni(Me-amd)2(g) + 2 Si* → NiSi2(s) + 2 CH3NC(CH3)NCH2(g) + H2(g)", "steps": [{"step": "Ni(Me-amd)2(g) → Ni(Me-amd)2*", "rev-vdW-DF2": [-4.97, 0.0, 3.7, 3.7, 3.7], "r²SCAN+rVV10": [-5.52, 0.0, 3.7, 3.7, 3.7], "optB88-vdW": [-4.86, 0.0, 3.7, 3.7, 3.7], "RPBE": [-2.9, 0.0, 3.7, 3.7, 3.7]}, {"step": "Ni(Me-amd)2* → Ni(Me-amd)* + Me-amd*", "note": "Its lowest proposed path had no saddle. Any further barrier is the height of a pose on that path over the lowest one.", "rev-vdW-DF2": [-1.27, 0.0, 13.0, 13.1, 13.1], "r²SCAN+rVV10": [-1.49, 0.0, 13.0, 12.8, 12.7], "optB88-vdW": [-1.31, 0.0, 13.0, 13.1, 13.1], "RPBE": [0.0, 13.0, 13.1, 13.1], "log10_prefactor": 13.1}, {"step": "Ni(Me-amd)* → Ni* + Me-amd*", "rev-vdW-DF2": [-0.24, 0.5, 8.0, 8.9, 9.6], "r²SCAN+rVV10": [-0.26, 0.65, 6.4, 7.6, 8.4], "optB88-vdW": [-0.26, 0.47, 8.3, 9.2, 9.8], "RPBE": [-0.3, 0.39, 9.2, 9.9, 10.4], "bonds_at_the_saddle": "Ni–N 3.67 Å", "log10_prefactor": 13.3}, {"step": "Me-amd* → CH3NC(CH3)NCH2* + H*", "times": "2", "rev-vdW-DF2": [-0.35, 1.18, 1.9, 3.7, 5.1], "r²SCAN+rVV10": [-0.51, 1.19, 1.8, 3.6, 5.0], "optB88-vdW": [-0.34, 1.22, 1.5, 3.4, 4.8], "RPBE": [-0.2, 1.48, -1.4, 1.1, 2.8], "bonds_at_the_saddle": "C–H 1.64 Å", "log10_prefactor": 14.1}, {"step": "CH3NC(CH3)NCH2* → CH3NC(CH3)NCH2(g)", "times": "2", "rev-vdW-DF2": [3.85, 3.85, -20.0, -13.1, -8.2], "r²SCAN+rVV10": [4.38, 4.38, -25.7, -17.7, -12.2], "optB88-vdW": [3.83, 3.83, -19.9, -13.0, -8.1], "RPBE": [2.4, 2.4, -4.6, -0.4, 2.6], "log10_prefactor": 20.8}, {"step": "2 H* → H2*", "rev-vdW-DF2": [0.8, 1.15, 1.7, 3.8, 5.2], "r²SCAN+rVV10": [1.01, 1.35, -0.4, 2.0, 3.7], "optB88-vdW": [0.84, 1.24, 0.8, 3.0, 4.6], "RPBE": [0.77, 1.17, 1.5, 3.6, 5.1], "bonds_at_the_saddle": "H–H 1.38 Å", "log10_prefactor": 13.9}, {"step": "H2* → H2(g)", "rev-vdW-DF2": [0.1, 0.1, 13.0, 13.1, 13.1], "r²SCAN+rVV10": [0.2, 0.2, 13.0, 13.1, 13.1], "optB88-vdW": [0.05, 0.05, 13.0, 13.1, 13.1], "RPBE": [-0.11, 0.0, 13.0, 13.1, 13.1], "log10_prefactor": 13.9}, {"step": "Ni* → Ni(s)", "reaction_energy_eV": {"rev-vdW-DF2": 0.43, "r²SCAN+rVV10": 0.46, "optB88-vdW": 0.39, "RPBE": 0.47}}, {"step": "1/2 Ni(s) + Si* → 1/2 NiSi2(s)", "times": "2", "reaction_energy_eV": {"rev-vdW-DF2": -0.22, "r²SCAN+rVV10": -0.22, "optB88-vdW": -0.22}}]}, {"dose": "SiH4", "sum": "2 SiH4(g) → 4 H2(g) + 2 Si*", "steps": [{"step": "SiH4(g) → SiH4*", "times": "2", "rev-vdW-DF2": [-0.81, 0.0, 5.2, 5.1, 5.1], "r²SCAN+rVV10": [-0.99, 0.0, 5.2, 5.1, 5.1], "optB88-vdW": [-0.69, 0.0, 5.2, 5.1, 5.1], "RPBE": [-0.23, 0.0, 4.2, 3.9, 3.8]}, {"step": "SiH4* → SiH3* + H*", "times": "2", "rev-vdW-DF2": [-0.53, 0.13, 12.1, 12.3, 12.4], "r²SCAN+rVV10": [-0.65, 0.18, 11.6, 11.9, 12.1], "optB88-vdW": [-0.56, 0.14, 12.0, 12.2, 12.4], "RPBE": [-0.51, 0.16, 11.8, 12.0, 12.2], "bonds_at_the_saddle": "Si–H 2.22 Å", "log10_prefactor": 13.5}, {"step": "SiH3* → SiH2* + H*", "times": "2", "rev-vdW-DF2": [-0.71, 8.7, 9.4, 9.8], "r²SCAN+rVV10": [-0.95, 0.38, 9.1, 9.7, 10.1], "optB88-vdW": [-0.67, 0.48, 8.0, 8.8, 9.3], "RPBE": [-0.66, 0.47, 8.0, 8.8, 9.4], "bonds_at_the_saddle": "Si–H 2.10 Å", "log10_prefactor": 13.0}, {"step": "SiH2* → SiH* + H*", "times": "2", "rev-vdW-DF2": [-0.16, 11.5, 11.7, 11.9], "r²SCAN+rVV10": [-0.13, 0.18, 11.1, 11.4, 11.6], "optB88-vdW": [0.17, 11.3, 11.5, 11.7], "RPBE": [-0.17, 0.16, 11.4, 11.6, 11.8], "bonds_at_the_saddle": "Si–H 1.89 Å", "log10_prefactor": 13.0}, {"step": "SiH* → Si* + H*", "times": "2", "rev-vdW-DF2": [-0.1, 0.12, 11.7, 11.8, 12.0], "r²SCAN+rVV10": [-0.2, 0.1, 11.9, 12.0, 12.1], "optB88-vdW": [-0.05, 0.16, 11.3, 11.5, 11.7], "RPBE": [-0.04, 0.22, 10.6, 10.9, 11.2], "bonds_at_the_saddle": "Si–H 1.96 Å", "log10_prefactor": 12.9}, {"step": "2 H* → H2*", "times": "4", "values": "as above"}, {"step": "H2* → H2(g)", "times": "4", "values": "as above"}]}]}, "competing_reactions": {"fastest_steps_of_each_reactant_and_ligand": {"Ni(Me-amd)2*": [{"step": "Ni(Me-amd)2* → Ni(Me-amd)* + Me-amd*", "values": "as above"}, {"step": "Ni(Me-amd)2* + H* → Ni(Me-amd)* + HMe-amd*", "note": "Its top isn't a converged saddle, but is held where a learned potential's was.", "rev-vdW-DF2": [-0.8, 0.8, 5.3, 6.8, 7.7], "r²SCAN+rVV10": [-0.9, 0.96, 3.6, 5.3, 6.5], "optB88-vdW": [-0.8, 0.9, 4.2, 5.8, 7.0], "RPBE": [0.82, 5.1, 6.6, 7.6], "log10_prefactor": 13.8}, {"step": "Ni(Me-amd)2* → Ni(CH3NC(CH3)NCH2)(Me-amd)* + H*", "rev-vdW-DF2": [-0.35, 1.05, 3.6, 5.3, 6.5], "r²SCAN+rVV10": [-0.44, 1.19, 2.1, 4.1, 5.5], "optB88-vdW": [-0.42, 0.99, 4.2, 5.8, 6.9], "RPBE": [1.11, 3.0, 4.8, 6.1], "bonds_at_the_saddle": "C–H 2.10 Å", "log10_prefactor": 14.5}, {"step": "Ni(Me-amd)2* → Ni(Me-amd)2(g)", "rev-vdW-DF2": [4.97, 4.97, -30.0, -21.0, -14.7], "r²SCAN+rVV10": [5.52, 5.52, -35.8, -25.8, -18.8], "optB88-vdW": [4.86, 4.86, -28.9, -20.1, -13.9], "RPBE": [2.9, 2.9, -8.0, -2.8, 0.8], "log10_prefactor": 22.7}], "SiH4*": [{"step": "SiH4* → SiH3* + H*", "values": "as above"}, {"step": "SiH4* → SiH4(g)", "rev-vdW-DF2": [0.81, 0.81, 7.8, 9.2, 10.1], "r²SCAN+rVV10": [0.99, 0.99, 5.8, 7.6, 8.8], "optB88-vdW": [0.69, 0.69, 9.0, 10.2, 11.0], "RPBE": [0.23, 0.23, 13.0, 13.1, 13.1], "log10_prefactor": 16.2}], "H2*": [{"step": "H2* → H2(g)", "values": "as above"}, {"step": "H2* → 2 H*", "rev-vdW-DF2": [-0.8, 0.35, 9.9, 10.4, 10.8], "r²SCAN+rVV10": [-1.01, 0.33, 10.0, 10.5, 10.8], "optB88-vdW": [-0.84, 0.4, 9.4, 10.0, 10.4], "RPBE": [-0.77, 0.39, 9.4, 10.0, 10.4], "bonds_at_the_saddle": "H–H 1.38 Å", "log10_prefactor": 13.5}], "Me-amd*": [{"step": "Me-amd* → CH3NC(CH3)NCH2* + H*", "values": "as above"}]}, "the_precursor_alone": {"about": "One dose and purge of the precursor on the clean face at 400 °C, in rev-vdW-DF2's simulation.", "gases_given_off_less_taken_up_per_nm2": {"CH3NC(CH3)NCH2(g)": 16000, "Ni(Me-amd)2(g)": -8200, "H2(g)": 8000, "HMe-amd(g)": 260, "CH3CN(g)": 3.2, "CH3CHNCH3(g)": 2.1, "NH3(g)": 1.9}, "left_on_each_nm2": {"Ni*": 7.0, "N*": 3.2, "C2*": 1.1, "C*": 0.58, "CH*": 0.11}, "one_of_its_routes": "Ni(Me-amd)2(g) → Ni(s) + 2 CH3NC(CH3)NCH2(g) + H2(g)", "steps": [{"step": "Ni(Me-amd)2(g) → Ni(Me-amd)2*", "values": "as above"}, {"step": "Ni(Me-amd)2* → Ni(Me-amd)* + Me-amd*", "values": "as above"}, {"step": "Ni(Me-amd)* → Ni(CH3NC(CH3)NCH2)* + H*", "times": "2", "rev-vdW-DF2": [-0.53, 1.17, 1.7, 3.6, 4.9], "r²SCAN+rVV10": [-0.65, 1.28, 0.6, 2.7, 4.2], "optB88-vdW": [-0.54, 1.24, 0.9, 3.0, 4.4], "RPBE": [-0.56, 1.35, -0.2, 2.0, 3.6], "bonds_at_the_saddle": "C–H 1.67 Å", "log10_prefactor": 13.9}, {"step": "Ni(CH3NC(CH3)NCH2)* → Ni* + CH3NC(CH3)NCH2*", "times": "2", "note": "Its lowest proposed path had no saddle. Any further barrier is the height of a pose on that path over the lowest one.", "rev-vdW-DF2": [-0.06, 7.8, 8.5, 9.0], "r²SCAN+rVV10": [-0.12, 0.4, 7.5, 8.3, 8.8], "optB88-vdW": [-0.05, 0.36, 8.0, 8.6, 9.1], "RPBE": [0.06, 0.48, 6.7, 7.6, 8.2], "log10_prefactor": 11.8}, {"step": "Ni* + Me-amd* → Ni(Me-amd)*", "rev-vdW-DF2": [0.24, 5.3, 6.7, 7.6], "r²SCAN+rVV10": [0.26, 0.9, 3.5, 5.2, 6.4], "optB88-vdW": [0.26, 5.4, 6.8, 7.7], "RPBE": [0.3, 0.69, 5.9, 7.1, 8.0], "bonds_at_the_saddle": "Ni–N 3.67 Å", "log10_prefactor": 13.1}, {"step": "CH3NC(CH3)NCH2* → CH3NC(CH3)NCH2(g)", "times": "2", "values": "as above"}, {"step": "2 H* → H2*", "values": "as above"}, {"step": "H2* → H2(g)", "values": "as above"}, {"step": "Ni* → Ni(s)", "values": "as above"}]}, "by_thermodynamics": {"about": "Each reactant's most favourable overall reaction by itself or with the film, whatever its rate, among the calculated solids and this network's gases, by rev-vdW-DF2's free energy at 300 °C.", "Ni(Me-amd)2": {"reaction": "23 NiSi(s) + Ni(Me-amd)2(g) → 12 Ni2Si(s) + Si3N4(s) + 8 SiC(s) + 9 H2(g)", "electronic energy, and free energy at 200, 300 and 400 °C with each gas at 1 bar, in eV": {"rev-vdW-DF2": [-8.22, -13.68, -14.43, -15.18], "r²SCAN+rVV10": [-9.9, -15.35, -16.11, -16.86], "optB88-vdW": [-9.29, -14.75, -15.51, -16.26], "RPBE": [-4.71, -10.17, -10.93, -11.68]}, "agreement": "The functionals agree on the sign at 300 °C, where they differ by up to 5.18 eV, or 36% of its mean size."}, "SiH4": {"reaction": "NiSi(s) + SiH4(g) → NiSi2(s) + 2 H2(g)", "electronic energy, and free energy at 200, 300 and 400 °C with each gas at 1 bar, in eV": {"rev-vdW-DF2": [-0.23, -0.75, -0.85, -0.95], "r²SCAN+rVV10": [-0.29, -0.81, -0.91, -1.01], "optB88-vdW": [-0.08, -0.61, -0.7, -0.8], "RPBE": [-0.02, -0.54, -0.64, -0.74]}, "agreement": "The functionals agree on the sign at 300 °C, where they differ by up to 0.27 eV, or 35% of its mean size."}, "H2": "none"}, "decomposition_in_the_gas": {"method": "Single points in Gaussian bases in our DFT code, on PBE0-D3(BJ) structures, for the single steps that a search with the learned potential OrbMol-v2 found likeliest. Saddles have transition-state theory's rates, and bonds that break without one a ceiling, from rejoining at every collision. The rates are for 10 Pa of the vapour in 100 Pa of N2, and are forward ones alone, so less is lost where the products rejoin. Surfaces, chains and routes of several steps aren't counted, and can be far faster. Against 5 measured rates of silanes' and aluminium alkyls' eliminations at high pressure, the rates were off by a mean factor of 18.1 in ωB97M-V, 19.8 in PBE0-D3(BJ) and 86.0 in r²SCAN-D4. As free-energy barriers, in ωB97M-V, 8 differences between them of over 0.2 eV (0.68 on average) were 29% off, and 100% had the right sign. So ωB97M-V missed our pass mark (tenfold, with differences under 50% off and 85% right in sign). No transition metal's rate was checked, nor the slowing at low pressure. These rates aren't in the simulation.", "Ni(Me-amd)2": {"fastest_at_400_°C": "Ni(Me-amd)2 → NiH(Me-amd) + CH3NC(CH3)NCH2", "doubts": ["Some of these results are doubtful; see the notes after them."], "log10 of a ceiling on the calculated channels' forward rate per second at 200, 300 and 400 °C": {"ωB97M-V": [-7.4, -2.3, 1.3], "PBE0-D3(BJ)": [-8.8, -3.4, 0.4], "r²SCAN-D4": [-7.5, -3.5, -0.3], "ωB97M(2)": [-10.5, -4.7, -1.8], "CCSD(T)": [-9.3, -5.1, -1.8]}, "notes_on_the_results": {"doubts": ["The fastest channel, Ni(Me-amd)2 → NiH(Me-amd) + CH3NC(CH3)NCH2, needs a change of spin, so its real rate may be lower by many powers of ten.", "ωB97M-V's energy of Ni(Me-amd)2 → NiH(Me-amd) + CH3NC(CH3)NCH2 is 43 kJ/mol below CCSD(T)'s 326 (both electronic), so the main value is unsure.", "The energy of Ni(Me-amd)2 → NiH(Me-amd) + CH3NC(CH3)NCH2 by ωB97M(2) lies 43 kJ/mol outside the other functionals' 283 to 305 (all electronic). Either side may be wrong."]}}, "SiH4": {"fastest_at_400_°C": "SiH4 → SiH2 + H2", "doubts": ["This molecule is one of the check's. At 837 °C and high pressure, ωB97M-V's rate for single molecules is 7.4 times too slow."], "log10 of the calculated channels' forward rate per second at 200, 300 and 400 °C": {"ωB97M-V": [-13.9, -9.4, -6.3], "PBE0-D3(BJ)": [-14.8, -10.2, -6.9], "r²SCAN-D4": [-15.2, -10.5, -7.2], "ωB97M(2)": [-14.9, -10.2, -7.0], "CCSD(T)": [-14.4, -9.8, -6.7]}}, "H2": {"fastest_at_400_°C": "H2 → 2 H", "log10 of a ceiling on the calculated channels' forward rate per second at 200, 300 and 400 °C": {"ωB97M-V": [-39.8, -31.6, -25.8], "PBE0-D3(BJ)": [-38.0, -30.1, -24.5], "r²SCAN-D4": [-39.4, -31.3, -25.6], "ωB97M(2)": [-39.8, -31.6, -25.8], "CCSD(T)": [-40.2, -31.9, -26.1]}}}}, "simulated_growth": {"about": "Simulated every 25 °C. Growth is the metal's atoms a nm² in the last cycle, and counts from 0.15. It's unlimited, as in chemical vapour deposition, if it's over 30 or if a dose of the precursor by itself still deposits over a quarter as much after 200 to 1,900 s of it, on the shared steps, which lack any traps or routes that this cycle's add. That deposit may then still be changing, by tenfold or more. What one reactant deposits otherwise is named at about that share, and etching is a net loss of the metal. Such rates assume an endless supply of gas. Self-limited growth needn't be saturated, since the cycle may clear the residues that stop a reactant by itself. A window is where growth is self-limited, the metal's share of the deposit is within 9 at.% of the film's, the precursor doesn't go on depositing with its residues, and no foreign solid is named. One is named only if it's favoured at the end of every dose (in unlimited growth, of the precursor's), among the elements and the incomplete set of compounds, nearly all binary, that were calculated. The face also has to hold over one atom a nm² of each of its foreign elements, even if only in whole ligands, so a solid may be favoured within a window too. Of several, the one that gains most for each of its atoms is named, though another may be more stable. Where the cycles swing, and no solid passes that test in all of them, one that passes it in over half of them is named. All four functionals put every checked deposition from a halide, a carbonyl or RuO4 too far uphill, by about half of its enthalpy's mean size, so a lack of growth, or etching, may be false even where they agree.", "doubt": "Any metal from the precursor by itself grows at this compound face's rates, though it would soon cover the face, so such growth may be false. As the precursor lands, a ligand already lets go of much of its hold on the metal, so its binding includes that, and its first barriers aren't those of the whole molecule. Whether a search finds such a form is partly chance, and can make similar precursors' binding differ by over 2 eV. The precursor's carbon has no sink in the model's main runs, so any that stays shuts the face, and limits the growth by assumption. A lack of deposition by the precursor alone, or a window's upper end, is therefore no sign that it's stable. In the other limit, if its carbon can also become graphite with no barrier, which may be too easy, the precursor alone first goes on depositing at 175 °C in rev-vdW-DF2. Only bare C atoms and chains become graphite, so any other fragments can jam the face, and delay that by over 100 K. In rev-vdW-DF2 at 175 to 250 and 350 to 375 °C a dose converts or removes nearly all of the main solid in the one layer within reach, so with a deeper reach it might go on. Near or below the simulated amounts of Ni*, DFT's layers rebuild the face or react, so their saturation is unsure, and a real face may go on reacting.", "rev-vdW-DF2": {"outcomes": {"50 °C": "no growth of NiSi, with solid Si3N4 favoured", "75 °C": "self-limited growth, with solid Si3N4 favoured", "100 to 150 °C": "self-limited growth, off the film's composition, with solid Si3N4 favoured", "175 to 250 °C": "unlimited growth, off the film's composition, with solid C favoured; a dose converts or removes nearly all of the main solid within reach, so the amounts may depend on that assumed depth", "275 to 325 °C": "unlimited growth, off the film's composition, with solid C favoured", "350 to 375 °C": "unlimited growth, off the film's composition, with solid C favoured; a dose converts or removes nearly all of the main solid within reach, so the amounts may depend on that assumed depth", "400 to 550 °C": "unlimited growth, off the film's composition, with solid C favoured", "575 to 650 °C": "unlimited growth, off the film's composition, with solid Si3N4 favoured"}, "°C": [100, 150, 200, 250, 300, 350, 400], "Ni in a cycle": [48, 73, 290, 2000, 7800], "Si in a cycle": [96, 150, 590, 3900, 16000], "Ni from the precursor alone, with no sink for its carbon": [0, 0.13, 3.0, 39, 320, 1700, 7400], "Ni from the precursor alone, if its residues can form solids, and its carbon graphite, with no barrier": [0, 0.13, 3.0, 39, 310, 1000, 7200], "still_changing_in_the_last_cycle": "100 to 150 °C", "C left in broken ligands by its first dose": [22, 25, 25, 24, 15, 9.8, 3.0], "at_50_°C_where_the_cycles_give_no_growth": {"left_on_each_nm2": {"H*": 7.0, "Me-amd*": 3.4, "SiN(C(CH3)(NCH3))(CH3)*": 3.2, "CH3NC(CH3)NCH2*": 0.085}, "most_limiting_step": "Me-amd* → CH3NC(CH3)NCH2* + H*, in the dose and purge of Ni(Me-amd)2. Its barrier on the bare face is 1.18 eV. Made ten times faster both ways, it raises the growth a few cycles later from 0.12 to 0.34, the most of 10 tried that pile up no residue. Over the last 20 of 200 more cycles the mean growth is 0.34 with that haste, and 0.12 without."}}, "r²SCAN+rVV10": {"outcomes": {"50 to 75 °C": "no growth of NiSi, with solid Si3N4 favoured", "100 to 150 °C": "self-limited growth, off the film's composition, with solid Si3N4 favoured", "175 to 200 °C": "self-limited growth, off the film's composition, with solid Si3N4 favoured; a dose converts or removes nearly all of the main solid within reach, so the amounts may depend on that assumed depth", "225 to 525 °C": "unlimited growth, off the film's composition, with solid C favoured; a dose converts or removes nearly all of the main solid within reach, so the amounts may depend on that assumed depth", "550 to 575 °C": "unlimited growth, off the film's composition, with solid Si3N4 favoured; a dose converts or removes nearly all of the main solid within reach, so the amounts may depend on that assumed depth", "600 to 650 °C": "unlimited growth, off the film's composition, with solid Si3N4 favoured"}, "°C": [100, 150, 200, 250, 300, 350, 400], "Ni in a cycle": [53, 82, 240, 1000], "Si in a cycle": [110, 160, 480], "Ni from the precursor alone, with no sink for its carbon": [0, 0.03, 3.2, 30, 130, 330], "Ni from the precursor alone, if its residues can form solids, and its carbon graphite, with no barrier": [0, 0.03, 3.3, 30, 100, 200], "still_changing_in_the_last_cycle": "125 and 200 °C", "C left in broken ligands by its first dose": [24, 25, 25, 25, 24, 18, 4.3], "at_75_°C_where_the_cycles_give_no_growth": {"left_on_each_nm2": {"H*": 7.0, "Me-amd*": 3.3, "SiN(C(CH3)(NCH3))(CH3)*": 3.2, "CH3NC(CH3)NCH2*": 0.16}, "most_limiting_step": "Me-amd* → CH3NC(CH3)NCH2* + H*, in the dose and purge of Ni(Me-amd)2. Its barrier on the bare face is 1.19 eV. Made ten times faster both ways, it raises the growth a few cycles later from 0.062 to 0.24, the most of 10 tried that pile up no residue. Over the last 20 of 200 more cycles the mean growth is 0.23 with that haste, and 0.062 without."}}, "optB88-vdW": {"outcomes": {"50 °C": "no growth of NiSi, with solid Si3N4 favoured", "75 °C": "self-limited growth, off the film's composition, with solid Si3N4 favoured", "100 °C": "no growth of NiSi, with solid Si3N4 favoured", "125 to 175 °C": "self-limited growth, off the film's composition, with solid Si3N4 favoured", "200 °C": "self-limited growth, off the film's composition, with solid Si3N4 favoured; a dose converts or removes nearly all of the main solid within reach, so the amounts may depend on that assumed depth", "225 to 475 °C": "unlimited growth, off the film's composition, with solid C favoured; a dose converts or removes nearly all of the main solid within reach, so the amounts may depend on that assumed depth", "500 to 525 °C": "unlimited growth, off the film's composition, with solid Si3N4 favoured; a dose converts or removes nearly all of the main solid within reach, so the amounts may depend on that assumed depth", "550 to 650 °C": "unlimited growth, off the film's composition, with solid Si3N4 favoured"}, "°C": [100, 150, 200, 250, 300, 350, 400], "Ni in a cycle": [0.082, 40, 85, 900, 2500], "Si in a cycle": [0.17, 79, 170, 1800, 5000], "Ni from the precursor alone, with no sink for its carbon": [0.025, 0.069, 16, 48, 140, 780], "Ni from the precursor alone, if its residues can form solids, and its carbon graphite, with no barrier": [0.025, 0.069, 15, 48, 120, 680], "where_the_layer_swings_from_cycle_to_cycle_so_that_the_last_ones'_mean_is_given": "100 °C", "C left in broken ligands by its first dose": [18, 25, 25, 23, 12, 2.1], "at_50_°C_where_the_cycles_give_no_growth": {"left_on_each_nm2": {"H*": 7.0, "Me-amd*": 3.4, "SiN(C(CH3)(NCH3))(CH3)*": 3.2}, "most_limiting_step": "Me-amd* → CH3NC(CH3)NCH2* + H*, in the dose and purge of Ni(Me-amd)2. Its barrier on the bare face is 1.22 eV. Made ten times faster both ways, it raises the growth a few cycles later from 0.014 to 0.059, the most of 13 tried that pile up no residue. Over the last 20 of 200 more cycles the mean growth is 0.053 with that haste, and 0.014 without."}}, "RPBE": {"outcomes": {"125 °C": "self-limited growth, with solid Si3N4 favoured", "150 °C": "unlimited growth, with solid C favoured", "175 to 225 °C": "unlimited growth, off the film's composition, with solid C favoured", "250 to 275 °C": "unlimited growth, off the film's composition, with solid Si3N4 favoured", "300 °C": "unlimited growth, off the film's composition, with solid C favoured; a dose converts or removes nearly all of the main solid within reach, so the amounts may depend on that assumed depth", "325 to 400 °C": "unlimited growth, with solid C favoured; a dose converts or removes nearly all of the main solid within reach, so the amounts may depend on that assumed depth", "425 to 500 °C": "unlimited growth, with solid C favoured", "525 to 625 °C": "unlimited growth, off the film's composition, with solid C favoured"}, "°C": [100, 150, 200, 250, 300, 350, 400], "Ni in a cycle": [5.3], "Si in a cycle": [11], "Ni from the precursor alone, with no sink for its carbon": [0, 0.17, 2.8], "Ni from the precursor alone, if its residues can form solids, and its carbon graphite, with no barrier": [0, 0.17, 2.8], "where_the_layer_swings_from_cycle_to_cycle_so_that_the_last_ones'_mean_is_given": "150 °C", "C left in broken ligands by its first dose": [12, 11, 6.7, 0.24]}, "rev-vdW-DF2, if every adsorbate crowds every other": {"50 to 100 °C": "no growth of NiSi, with solid Si3N4 favoured", "125 °C": "self-limited growth, off the film's composition, with solid Si3N4 favoured", "150 to 175 °C": "no growth of NiSi, with solid C favoured", "200 °C": "no growth of NiSi, with solid Si3N4 favoured", "225 to 250 °C": "no growth of NiSi, with solid C favoured", "275 to 300 °C": "no growth of NiSi, with solid Si3N4 favoured", "325 to 475 °C": "no growth of NiSi", "500 to 525 °C": "unlimited growth, with solid C favoured", "550 to 650 °C": "unlimited growth, off the film's composition, with solid C favoured"}}, "one_simulated_cycle": {"about": "Only the largest amounts are given.", "doses": [{"dose": "Ni(Me-amd)2", "gases_given_off_less_taken_up": {"H2(g)": 0.83, "HMe-amd(g)": 0.16, "[CH3][N]1[SiH]2[N]([CH3])[C]12[CH3](g)": 0.019}, "left_after_its_purge": {"CH2*": 4.4, "N*": 3.3, "SiN(C(CH3)(NCH3))(CH3)*": 3.0, "Si*": 1.2, "NH*": 0.2}}, {"dose": "SiH4", "gases_given_off_less_taken_up": {"H2(g)": 3.1, "CH3NC(CH3)NCH2(g)": 0.4, "[CH3][N]1[SiH]2[N]([CH3])[C]12[CH3](g)": 0.041, "HMe-amd(g)": 0.0056}, "left_after_its_purge": {"CH2*": 4.4, "N*": 3.3, "Si*": 3.2, "SiN(C(CH3)(NCH3))(CH3)*": 2.5, "NH*": 0.17}, "change_in_solids": {}}, {"dose": "H2", "gases_given_off_less_taken_up": {"NH3(g)": 0.0092, "CH3CHNCH3(g)": 0.0057}, "left_after_its_purge": {"CH2*": 4.4, "N*": 3.3, "Si*": 3.2, "H*": 2.6, "SiN(C(CH3)(NCH3))(CH3)*": 2.5, "NH*": 0.23}, "change_in_solids": {}}], "atoms_still_piling_up_in_each_cycle": {"H": 0.025, "C": 0.012}}, "simulated_window_up_to_400_°C": {"rev-vdW-DF2": "none", "r²SCAN+rVV10": "none", "optB88-vdW": "none", "RPBE": "none", "agreement": "No functional has one.", "rev-vdW-DF2, if every adsorbate crowds every other": "none", "self-limited growth, without the window's other conditions": {"rev-vdW-DF2": "75 to 150 °C", "r²SCAN+rVV10": "100 to 200 °C", "optB88-vdW": "75 and 125 to 200 °C", "RPBE": "50 to 125 °C"}}}